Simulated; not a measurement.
{"material": "amorphous As₈Se₆₅Te₂₇", "family": "infrared chalcogenide glasses", "design": {"base": "Se", "second": "Te", "second_percent": 27, "third": "As", "third_percent": 8, "fourth": null, "fourth_percent": 0}, "nominal_atomic_percent": {"As": 8.0, "Se": 65.0, "Te": 27.0}, "method": "One cell of this glass. A learned potential (a NEP) made a melt of about 100 atoms at 1400 K. The DFT code then cooled it on r²SCAN+rVV10's own forces, from 1200 to 300 K at 14 K/ps under 0.3 GPa, at Γ, with large-core PAW datasets, a cutoff of 300 eV, a smearing of 0.15 eV, steps of 10 fs and a loose convergence of the electrons. It then relaxed the atoms and the volume at 0 K, with its usual datasets. One cell's values scatter about the glass's. The load was chosen to bring six trial glasses near their measured densities when a learned potential cooled them. So fast a quench leaves more disorder than a real glass has, and the composition may really crystallise or unmix. The DFT code calculated the cells in r²SCAN+rVV10 at Γ, without spin. A cell counts as relaxed if no force is over 0.15 eV/Å. A learned potential proposes how the ions follow a strain or a field, and directions in which it slides are pinned. That can leave one cell's modulus a fifth too high. The moduli are Voigt's averages, an upper bound. Neighbours are counted within 0.4 Å of the sum of their covalent radii but not across four-membered rings, and their means are over the atoms. The mean bond length averages each kind of bond's median. The formation energy is from the elements' crystals, in the same build and at the same cutoff but on their own k-meshes, with no correction. The electrons' responses are plain r²SCAN's. ε∞ and the Born charges are by perturbation theory, on a shifted 2×2×2 mesh. The spectrum is the DFT code's, of independent electrons on a 2×2×2 mesh, with the empty bands raised by HSE06's shift. Tauc's line is fitted where α is 100,000 to 400,000 per cm. The index is at 1550 nm, from that spectrum alone. The index leaves out the defects' absorption, below the Tauc gap or under 0.25 eV in r²SCAN. From that cut up to the foot of the range of Tauc's fit, or to 0.2 eV above the cut if that is higher, ε₂ is capped by a curve of Tauc's form, (1 − cut/E)², which is scaled to meet the spectrum there, so that ε₂ falls to zero with no step. That shape is a choice. The cut, and the share of ε₂ that the cap keeps, are the whole glass's. A nearly gapless cell's index can be a fifth from the others'. In plain r²SCAN this cell's gap is 0.93 eV at Γ, but 0.82 eV on the spectrum's mesh, so a gap at Γ overstates its band gap.", "check_against_measurements": "None of these values has been checked against measurements.", "atoms_in_the_cell": {"As": 8, "Se": 65, "Te": 27}, "density_g_per_cm3": 4.767, "youngs_modulus_gpa": null, "mean_coordination": 2.12, "mean_bond_length_angstrom": 2.493, "formation_energy_ev_per_atom": 0.063, "static_dielectric_constant": 13.845, "refractive_index": 3.149, "tauc_gap_ev": 1.186, "bulk_modulus_gpa": null, "shear_modulus_gpa": null, "electronic_dielectric_constant": 9.854, "hse06_gap_between_levels_at_gamma_ev": 1.323, "failures": [], "structure_relaxed_by_dft": {"cubic_cell_side_angstrom": 14.731, "positions_angstrom": {"As": [[3.015, 4.6, 1.139], [14.329, 4.359, 3.104], [2.484, 11.581, 14.178], [11.781, 4.012, 0.714], [10.665, 13.979, 10.892], [5.745, 14.436, 5.661], [4.694, 13.64, 11.515], [13.879, 8.507, 11.837]], "Se": [[0.088, 11.313, 14.314], [10.796, 12.154, 9.324], [1.086, 6.014, 4.069], [0.828, 13.652, 10.632], [3.189, 4.062, 13.541], [8.953, 13.46, 3.281], [11.984, 10.685, 3.764], [5.616, 6.97, 2.599], [12.627, 4.497, 11.634], [10.295, 5.399, 14.161], [7.278, 12.195, 0.306], [2.895, 2.25, 8.588], [2.536, 13.847, 7.17], [13.135, 3.194, 13.542], [11.638, 4.557, 6.144], [8.535, 10.422, 1.177], [12.949, 9.03, 8.603], [3.291, 9.227, 14.612], [1.851, 8.205, 1.306], [11.115, 7.596, 14.561], [0.991, 3.283, 1.476], [12.216, 13.867, 4.74], [6.416, 3.385, 7.301], [0.544, 2.006, 8.32], [4.509, 3.505, 4.041], [5.435, 0.155, 13.605], [7.302, 10.098, 5.031], [3.535, 14.459, 2.692], [8.63, 7.095, 11.063], [5.825, 8.773, 6.18], [11.943, 13.131, 12.753], [13.26, 6.032, 6.994], [2.305, 10.372, 11.963], [7.225, 7.058, 0.91], [10.075, 2.035, 12.852], [12.839, 5.821, 1.912], [8.587, 2.028, 1.43], [4.2, 12.621, 6.105], [8.057, 1.602, 11.592], [10.906, 8.604, 4.24], [5.857, 11.153, 13.48], [10.805, 10.874, 0.645], [8.195, 10.104, 8.919], [9.733, 5.832, 5.511], [2.78, 8.865, 3.585], [4.6, 2.894, 1.783], [6.128, 2.222, 12.772], [14.304, 0.361, 14.7], [6.501, 12.025, 11.382], [2.246, 11.848, 10.096], [7.627, 13.32, 6.662], [5.345, 0.236, 9.632], [13.384, 7.377, 13.917], [10.534, 0.976, 7.459], [6.714, 8.252, 11.805], [12.6, 0.636, 10.359], [4.38, 10.436, 3.033], [14.076, 7.226, 5.097], [11.416, 2.326, 9.23], [12.151, 7.646, 10.417], [0.732, 13.793, 5.636], [8.195, 4.788, 11.021], [6.817, 5.258, 14.198], [2.351, 9.832, 6.799], [1.037, 6.945, 11.82]], "Te": [[14.148, 12.984, 1.388], [5.778, 10.157, 8.446], [4.672, 5.381, 7.075], [0.008, 10.641, 6.271], [3.524, 4.563, 9.505], [13.219, 11.31, 9.647], [11.091, 10.7, 12.861], [4.789, 7.994, 10.016], [6.218, 13.849, 3.105], [2.041, 0.941, 11.647], [9.426, 1.194, 3.659], [0.058, 3.197, 6.162], [4.723, 6.06, 12.965], [7.834, 14.711, 8.779], [8.506, 4.201, 8.499], [2.147, 0.417, 14.341], [12.831, 14.478, 7.12], [0.182, 4.861, 10.595], [8.919, 7.083, 7.652], [0.85, 1.266, 4.221], [9.602, 9.593, 6.245], [2.355, 7.479, 7.911], [14.455, 10.047, 3.493], [12.411, 1.306, 3.419], [2.456, 12.164, 2.56], [6.456, 5.176, 4.221], [9.988, 0.342, 14.71]]}}, "notes_on_the_results": {"why_null": "Values of youngs_modulus_gpa, bulk_modulus_gpa and shear_modulus_gpa that aren't known to be sound are left out."}, "run_times": ["melt and quench on a learned NEP in LAMMPS, and an anneal on PET-MAD-S 1.6, of which only 4 hot melts are used here, 6 runs (100 atoms): 1,087 to 1,155 s each on 4 vCPUs (AMD EPYC).", "r²SCAN+rVV10 dynamics in the DFT code, for one of a quench's four stages, 16 runs (100 atoms): 170 to 289 s each on one H100.", "r²SCAN+rVV10 relaxation, 4 runs (100 atoms): 261 to 950 s each on 8 vCPUs (AMD EPYC, Intel Xeon).", "r²SCAN optical spectrum and HSE06 levels in the DFT code, 4 runs (100 atoms): 132 to 199 s each on 16 vCPUs (AMD EPYC).", "r²SCAN+rVV10 elastic constants in the DFT code, with the ions' moves proposed by the learned potential PET-MAD-S 1.6, 4 runs (100 atoms): 244 to 436 s each on 16 vCPUs (AMD EPYC, Intel Xeon).", "r²SCAN response to a field in the DFT code, 4 runs (100 atoms): 22 to 30 s each on one H100.", "r²SCAN+rVV10 force constants in the DFT code, along moves proposed by the learned potential PET-MAD-S 1.6, 4 runs (100 atoms): 154 to 247 s each on 16 vCPUs (AMD EPYC)."]}